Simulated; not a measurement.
{"formula": "YPt2Sn", "space_group": "P2_1/m", "property": "plasma frequency and Fermi velocity", "method": {"name": "r²SCAN", "program": "The DFT code and BoltzTraP2 26.3.1", "known_error": "In our tests on 28 metals, its plasma frequencies missed the measured ones by 13% in the median and were mostly too high, most of all in the magnets Fe and FeSn, at 1.7 and 2.6 times the measured."}, "notes": ["BoltzTraP2 interpolated the bands from 352 irreducible k-points. The sums over the Fermi surface are at 300 K, without spin–orbit coupling. The plasma frequency is Drude's, unscreened. All electrons are taken to have one mean free path λ, which isn't calculated. Correlations that make electrons heavier are left out."], "caution": "The crystal's structure or ground state is in some doubt; see the notes after the results.", "structure": {"cell": {"a": 5.745, "b": 4.33, "c": 7.056, "beta": 112.62}, "sites": [["Y", "2e", 0.2283, 0.25, 0.4299], ["Pt", "2e", 0.6603, 0.25, 0.2532], ["Pt", "2e", 0.6753, 0.25, 0.8246], ["Sn", "2e", 0.1794, 0.25, 0.9026]], "relaxed_in": "r²SCAN", "starting_structure": "a calculated one from the Alexandria database"}, "values": {"plasma_frequency_eV": 4.35, "rms_fermi_velocity_1e5_m_per_s": 6.42, "resistivity_times_mean_free_path_1e-16_ohm_m2": 17.4, "lowest_plasma_frequency_eV": 3.16, "highest_plasma_frequency_eV": 5.41, "resistivity_times_mean_free_path_along_best_axis_1e-16_ohm_m2": 11.6, "resistivity_times_mean_free_path_along_worst_axis_1e-16_ohm_m2": 30.4}, "ground_state": {"method": "r²SCAN", "program": "dft", "energy_above_hull_meV_per_atom": 31, "magnetic_order": "none"}, "notes_on_the_results": {"notes": ["The plasma frequency is 5.41 eV along b, 4.19 at 19° from a and 3.16 at 19° from the normal to the ab plane, with a root mean square of 4.35. On their own k-mesh, these sums have 0.36 states per eV and atom at the Fermi level.", "The resistivity times λ is 11.6 × 10⁻¹⁶ Ω m² along b, 18.8 at 19° from a and 30.4 at 19° from the normal to the ab plane, with a harmonic mean of 17.4.", "The remaining notes are on the crystal's structure and ground state.", "The crystal lies 31 meV per atom above another structure of this formula, one from the Materials Project in space group P6_3/mmc."]}, "run_times": {"this_property": ["r²SCAN single point with band energies, 3 runs (8 atoms, 270 k-points): from 8 s (bands at 145 k-points) to 12 s (bands at 352 k-points) on 16 vCPUs (AMD EPYC), summing to 30 s.", "BoltzTraP2, band interpolation and Boltzmann transport, 2 runs (8 atoms, 6 bands): 6 s (145 irreducible k-points) and 8 s (352 irreducible k-points) on 4 vCPUs (AMD EPYC).", "Together these used 8.9 vCPU-minutes."]}}